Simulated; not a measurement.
{"formula": "ZnSnO3", "space_group": "R-3", "property": "phonon spectrum", "method": {"name": "harmonic phonons by finite displacements in r²SCAN", "program": "The DFT code for the forces and phonopy 4.13 for the interpolation, with our own scripts for the force constants and sums", "known_error": "In our tests of r²SCAN on insulators without moments, the highest optical frequency at Γ, without any longitudinal shift, was typically 1.3% from the measured one (91 crystals) and the entropy at 298 K 1.2% (62), with nine in ten within about 6 and 4%, but one soft polar mode was 30% too low."}, "notes": ["The force constants are from frozen waves at 4 distinct wavevectors, on a superlattice that is at least 10 Å across.", "The LO–TO splitting is from Born charges and ε∞ found by perturbation theory with r²SCAN.", "The optical frequencies at Γ are without the shift of the longitudinal modes.", "The sums over the modes are given whether or not the crystal survives to each temperature, and leave out anharmonicity and thermal expansion.", "An instability between the calculated wavevectors could be missed, as could a weak one to a uniform strain.", "The Debye temperature is that of a Debye spectrum with the same mean frequency, and can lie far from the usual one, which rests on the sound waves.", "The dispersion's lines are in the reciprocal axes of the conventional cell, and run from Γ up to the wave that doubles the primitive cell. A point with * is interpolated, which is least sure for the lowest branches, and can make a real mode imaginary. At ζ = 0 the longitudinal modes have their shift for that direction.", "Wavevectors q are in the reciprocal axes of the conventional cell.", "The values leave out spin–orbit coupling.", "The remaining notes are on the crystal's structure and ground state.", "A real form can lie above another if it is made at high pressure or temperature. DFT can also misrank two forms, as r²SCAN puts rutile above anatase, and hcp Co above bcc.", "The gap of an oxide of Zn, Cd, In or tetravalent Sn in r²SCAN is often half the real one."], "caution": "The crystal's structure or ground state is in some doubt; see the notes after the results.", "structure": {"cell": {"a": 5.3, "c": 14.058}, "sites": [["Zn", "6c", 0, 0, 0.1351], ["Sn", "6c", 0, 0, 0.3503], ["O", "18f", 0.0074, 0.3061, 0.2519]], "relaxed_in": "r²SCAN", "starting_structure": "a calculated one from the Materials Project"}, "values": {"has_imaginary_modes": false, "highest_frequency_cm-1": 650, "optical_frequencies_at_gamma_cm-1": [118, 168, 168, 168, 171, 174, 174, 237, 237, 292, 292, 306, 306, 331, 389, 426, 426, 457, 457, 499, 519, 519, 542, 595, 620, 620, 633], "highest_longitudinal_frequency_at_gamma_cm-1": 649, "frequencies_at_zone_boundary_cm-1": {"q = (0, 0, 3/2)": [60, 60, 122, 124, 125, 125, 163, 207, 207, 214, 239, 239, 303, 303, 317, 317, 362, 399, 436, 436, 446, 446, 548, 561, 561, 588, 588, 588, 618, 650], "q = (1/2, 0, 1/2)": [80, 95, 103, 119, 128, 135, 172, 172, 187, 212, 231, 260, 280, 283, 318, 322, 338, 400, 444, 452, 462, 476, 490, 528, 546, 556, 626, 628, 629, 641], "q = (0, 1/2, 1)": [90, 105, 109, 129, 137, 145, 152, 164, 183, 191, 234, 256, 289, 310, 321, 326, 343, 361, 433, 453, 485, 488, 509, 550, 554, 564, 581, 625, 626, 642]}, "dispersion_cm-1": {"(ζ, 0, 0)": {"ζ = 0": [0, 0, 0, 118, 168, 168, 168, 171, 174, 180, 237, 237, 292, 292, 306, 331, 355, 389, 426, 426, 457, 499, 505, 519, 542, 595, 620, 620, 633, 649], "ζ = 3/4*": [69, 94, 111, 118, 132, 143, 165, 173, 185, 204, 246, 253, 291, 299, 311, 332, 345, 385, 438, 443, 465, 482, 518, 530, 557, 566, 604, 611, 628, 646], "ζ = 3/2": [90, 105, 109, 129, 137, 145, 152, 164, 183, 191, 234, 256, 289, 310, 321, 326, 343, 361, 433, 453, 485, 488, 509, 550, 554, 564, 581, 625, 626, 642]}, "(ζ, ζ, 0)": {"ζ = 0": [0, 0, 0, 118, 168, 168, 168, 171, 174, 180, 237, 237, 292, 292, 306, 331, 355, 389, 426, 426, 457, 499, 505, 519, 542, 595, 620, 620, 633, 649], "ζ = 1/3*": [86, 104, 109, 123, 127, 133, 153, 166, 178, 227, 234, 253, 290, 293, 312, 327, 333, 389, 431, 449, 478, 484, 514, 524, 543, 561, 609, 626, 630, 643], "ζ = 1/2": [90, 105, 109, 129, 137, 145, 152, 164, 183, 191, 234, 256, 289, 310, 321, 326, 343, 361, 433, 453, 485, 488, 509, 550, 554, 564, 581, 625, 626, 642]}, "(0, 0, ζ)": {"ζ = 0": [0, 0, 0, 118, 168, 168, 171, 174, 174, 237, 237, 241, 292, 292, 306, 306, 383, 389, 426, 426, 457, 457, 519, 519, 542, 591, 620, 620, 633, 633], "ζ = 3/4*": [42, 42, 99, 118, 139, 139, 157, 198, 198, 230, 237, 237, 296, 296, 313, 313, 370, 397, 428, 428, 457, 457, 532, 532, 546, 589, 610, 610, 622, 645], "ζ = 3/2": [60, 60, 122, 124, 125, 125, 163, 207, 207, 214, 239, 239, 303, 303, 317, 317, 362, 399, 436, 436, 446, 446, 548, 561, 561, 588, 588, 588, 618, 650]}}, "density_of_states": {"bin_width_cm-1": 40, "percent_of_modes": [0, 2, 8, 11, 9, 3, 6, 9, 7, 4, 3, 8, 6, 7, 4, 9, 3]}, "mean_frequency_cm-1": 344, "mean_frequency_by_element_cm-1": {"Zn": 164, "Sn": 212, "O": 448}, "debye_temperature_of_the_mean_frequency_K": 660, "widest_gap_cm-1": 24, "branch_groups": [{"branches": 12, "range_cm-1": [0, 261], "kinetic_energy_percent": {"Zn": 46, "Sn": 38, "O": 16}}, {"branches": 6, "range_cm-1": [276, 400], "kinetic_energy_percent": {"O": 77, "Sn": 16}}, {"branches": 12, "range_cm-1": [424, 650], "kinetic_energy_percent": {"O": 95}}], "zero_point_energy_meV_per_atom": 64.0, "vibrational_free_energy_meV_per_atom": {"50 K": 64, "100 K": 62, "200 K": 53, "298 K": 36, "600 K": -52, "1000 K": -225}, "vibrational_entropy_J_per_K_mol_atoms": {"50 K": 1.3, "100 K": 4.9, "200 K": 13.0, "298 K": 19.9, "600 K": 35.1, "1000 K": 47.3}, "isochoric_heat_capacity_J_per_K_mol_atoms": {"50 K": 3.0, "100 K": 8.0, "200 K": 15.4, "298 K": 19.4, "600 K": 23.3, "1000 K": 24.3}, "isochoric_specific_heat_at_298_K_J_per_g_K": 0.417, "mean_on_site_force_constant_N_per_m": {"Zn": 125, "Sn": 429, "O": 208}, "rms_displacement_along_one_axis_at_298_K_Å": {"Zn": 0.084, "Sn": 0.065, "O": 0.078}, "rms_displacement_along_one_axis_at_0_K_Å": {"Zn": 0.043, "Sn": 0.031, "O": 0.053}, "rms_displacement_by_axis_at_298_K_Å": {"Zn": {"c": 0.092, "perpendicular to c": 0.079}, "Sn": {"c": 0.073, "perpendicular to c": 0.06}, "O": {"c": 0.085, "perpendicular to c": 0.075}}}, "ground_state": {"method": "r²SCAN", "program": "dft", "energy_above_hull_meV_per_atom": 55, "magnetic_order": "none"}, "notes_on_the_results": {"notes": ["The zone's boundary is listed only where a wave doubles the cell. The softest mode there has 64% of its kinetic energy on Sn, 20% on O and 16% on Zn, and moves the atoms mostly perpendicular to c. Sn moves furthest.", "The remaining notes are on the crystal's structure and ground state.", "Another structure of this formula, one from the Materials Project in space group R3c, lies 23 meV per atom below the crystal."]}, "run_times": {"this_property": ["r²SCAN single point, 11 runs (10 atoms, 6×6×6 k-mesh): 9 to 23 s each on 4 vCPUs (AMD EPYC), summing to 3.5 min.", "r²SCAN single point, 37 runs (20 atoms, 108 k-points): 10 to 16 s each on 16 vCPUs (AMD EPYC), summing to 7.7 min.", "r²SCAN DFPT permittivity and Born charges with their ground state (10 atoms, 5×5×5 k-mesh, further k-points of its own for the field's response): 15 s on 16 vCPUs (AMD EPYC).", "phonopy, phonon spectrum and thermal properties from given force constants (10 atoms): 4 s on 4 vCPUs (AMD EPYC).", "phonopy, phonon density of states from given force constants (10 atoms): 3 s on 4 vCPUs (AMD EPYC).", "phonopy, phonon dispersion from given force constants (10 atoms): 1 s on 4 vCPUs (AMD EPYC).", "Together these used 2.4 vCPU-hours."]}}